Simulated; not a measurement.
{"formula": "Ca5VO6", "space_group": "C2/m", "property": "surface energy and band edges", "of": {"face": "(1 0 -1)", "termination": "Ca5VO6, with Ca5VO6 at 2.35 Å beneath it as cut"}, "method": {"name": "r²SCAN+U (U = 1 eV on V) on a slab, with HSE06 for the band edges that are marked so", "program": "dft", "known_error": "Magnets with a gap are untested, and on ten faces of other crystals ionisation energies were on average 0.8 eV too low in r²SCAN and 0.4 eV off in HSE06, and up to 1.7 and 1.1 too low. No slab in those tests had a U."}, "notes": ["The slab was started in the crystal's magnetic order, and no other was tried at the face.", "The band edges are the crystal's own, and leave out the face's states in the gap.", "The moments are sizes, for each element's outermost atoms, however deep those lie. Each is within a sphere whose radius is about 0.4 of its atom's shortest bond, so a change in that bond at the face changes the value by that alone.", "The cut breaks 15.0 Ca–O (2.34 to 2.43 Å) and 3.0 V–O (2.28 Å) bonds per nm², for the two new faces together.", "With a U, the d or f electrons at a face may have several states, and no other was sought.", "The slab is bare and stoichiometric. A learned potential (PET-OMat) chose its cut and starting positions, from which r²SCAN+U relaxed it, with its middle held. A reconstruction may have been missed.", "The remaining notes are on the crystal's structure and ground state.", "In our tests on oxides, the gap in r²SCAN with a U missed measured ones by 0.5 eV on average, and was about as often too wide as too narrow.", "r²SCAN+U can choose the wrong magnetic order, or give one to a crystal that really has none."], "caution": "Some of these results are doubtful; see the notes after them.", "values": {"surface_energy_J_per_m2": 0.84, "ionisation_energy_eV": 2.25, "electron_affinity_eV": -0.13, "ionisation_energy_hse06_eV": 2.64, "electron_affinity_hse06_eV": -0.58, "gap_at_face_eV": 1.44, "empty_surface_states_below_conduction_bottom_eV": 0.94, "tensile_surface_stress_averaged_over_directions_N_per_m": 2.1, "outer_atoms_move_out_from_slab_middle_A": {"O": -0.05, "Ca": 0.0, "V": -0.19}, "moment_within_spheres_of_topmost_atoms_μB": {"V": 2.22}, "their_moment_within_spheres_in_the_crystal_μB": {"V": 2.3}}, "structure": {"cell": {"a": 5.77, "b": 9.994, "c": 5.762, "beta": 109.48}, "sites": [["Ca", "2a", 0, 0, 0], ["Ca", "4g", 0, 0.3354, 0], ["Ca", "4h", 0, 0.167, 0.5], ["V", "2d", 0, 0.5, 0.5], ["O", "4i", 0.2591, 0, 0.7425], ["O", "8j", 0.2426, 0.339, 0.7448]], "relaxed_in": "r²SCAN+U (U = 1 eV on V)", "starting_structure": "a calculated one from the Alexandria database", "slab": {"atoms": 192, "thickness_A": 18.8, "surface_cell": {"a": 9.99, "b": 13.31, "gamma": 90.0}}}, "ground_state": {"method": "r²SCAN+U", "program": "dft", "energy_above_hull_meV_per_atom": 28, "magnetic_order": "antiferromagnetic"}, "notes_on_the_results": {"notes": ["Those differ slightly, which adds to the error of any difference between the runs, and can by itself fail a check.", "The lowest of the face's empty states lies only 0.80 eV under the vacuum level, and so may reach well outside the face.", "The remaining notes are on the crystal's structure and ground state.", "The lowest calculated mixture of competing phases rests on the fitted energy of V, with which that metal's compounds are usually off by 0.1 eV for each of its atoms, and seldom by over 0.3. Alloys and other metal-rich compounds of V are left out in r²SCAN+U, and one of them might lower the mixture."]}, "run_times": {"this_property": ["The learned potential PET-OMat, first guess at the structure, which DFT may not use (24 atoms): 9 s on 4 vCPUs (AMD EPYC).", "The learned potential PET-OMat, screening and relaxations of candidate slabs, 5 runs: from 16 s (at most 96 atoms) to 5.4 min (at most 96 atoms, 11 faces) on 16 vCPUs (AMD EPYC), summing to 10 min.", "r²SCAN+U relaxation in a fixed cell, 6 runs (spin-polarised, cell with vacuum): from 77 s (120 atoms, 3 k-points, 4 steps) to 5.3 min (192 atoms, 4 k-points, 4 steps) on 16 vCPUs (AMD EPYC), summing to 15 min.", "r²SCAN+U single point, 9 runs (spin-polarised): from 17 s (24 atoms, 66 k-points) to 5.3 min (192 atoms, 6 k-points, cell with vacuum) on 16 vCPUs (AMD EPYC), summing to 14 min.", "r²SCAN+U single point with band energies, 2 runs (192 atoms, 6 k-points, spin-polarised, cell with vacuum): 11 min (bands at 12 k-points) and 11 min (bands at 17 k-points) on 16 vCPUs (AMD EPYC).", "r²SCAN+U single point with band energies (24 atoms, 30 k-points, bands at 1 k-point, spin-polarised): 27 s on 4 vCPUs (AMD EPYC).", "HSE06 single point with band energies (24 atoms, 30 k-points, bands at 4 k-points, spin-polarised): 51 s on 16 vCPUs (AMD EPYC).", "HSE06 single point, 3 runs (spin-polarised, cell with vacuum): from 6.1 min (72 atoms, 6 k-points) to 6.6 min (120 atoms, 2 k-points) on 16 vCPUs (AMD EPYC), summing to 19 min.", "r²SCAN+U single point, 2 runs (72 atoms, spin-polarised, cell with vacuum): 1.7 min (6 k-points) and 3.9 min (15 k-points) on 16 vCPUs (AMD EPYC).", "r²SCAN+U single point (120 atoms, 15 k-points, spin-polarised, cell with vacuum): 6.5 min on 32 vCPUs (AMD EPYC).", "r²SCAN+U single point with band energies (120 atoms, 15 k-points, bands at 22 k-points, spin-polarised, cell with vacuum): 6.4 min on 32 vCPUs (AMD EPYC).", "Together these used 30 vCPU-hours.", "These runs were for 3 cuts of its faces together."]}}